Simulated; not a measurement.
{"material": "amorphous B₅₁Ti₂₅Al₂₄ oxide", "nominal_atomic_percent": {"Al": 9.14, "B": 19.43, "O": 61.9, "Ti": 9.52}, "how_its_cells_were_made": "The learned potential PET-MAD-S 1.6 cooled 6 melts of about 98 atoms (starting temperature 3400 to 4100 K) at 93 to 110 K/ps, with its pressure corrected to DFT's, to 45% of their starting temperature, and then to 300 K in a few ps. VASP, in r²SCAN+rVV10 without spin, then relaxed each glass's atoms and volume at 0 K. Springs kept the hot anions from pairing. So fast a quench leaves more disorder than a real glass has, and the composition may really crystallise or unmix.", "cell": "Number 5 of 6. One cell's values scatter about the glass's.", "atoms_in_the_cell": {"Al": 9, "B": 19, "O": 62, "Ti": 10}, "structure": {"method": "A learned potential's quench, last relaxed in r²SCAN+rVV10 by our DFT code.", "cubic_cell_side_angstrom": 10.55, "positions_angstrom": {"Al": [[3.04, 2.77, 6.31], [3.54, 2.27, 1.48], [10.47, 2.38, 8.88], [3.44, 8.99, 8.31], [6.61, 9.65, 4.24], [1.75, 3.13, 3.44], [0.55, 6.29, 4.5], [7.05, 5.91, 9.61], [5.45, 7.76, 5.98]], "B": [[8.73, 4.69, 7.81], [7.7, 5.94, 6.14], [0.38, 0.49, 3.72], [3.41, 5.85, 0.41], [0.95, 3.74, 0.75], [9.38, 8.01, 5.93], [9.24, 0.42, 10.55], [6.57, 1.15, 7.43], [7.65, 9.47, 7.0], [9.96, 8.63, 0.15], [4.75, 0.92, 5.62], [1.77, 7.58, 10.43], [8.96, 9.78, 3.55], [7.7, 4.67, 1.71], [6.17, 2.96, 2.05], [6.22, 8.24, 8.65], [4.65, 3.38, 3.96], [0.3, 5.35, 2.37], [3.38, 6.41, 4.9]], "O": [[0.96, 3.42, 9.97], [2.52, 8.2, 9.5], [4.5, 3.68, 5.3], [2.15, 7.02, 4.82], [3.98, 5.89, 3.82], [0.06, 4.68, 1.2], [0.9, 1.6, 3.24], [8.34, 8.55, 3.38], [10.11, 9.91, 10.28], [8.59, 6.92, 5.95], [2.65, 9.58, 3.97], [3.92, 3.64, 7.62], [6.38, 6.19, 5.91], [9.56, 1.66, 10.15], [3.91, 0.1, 8.64], [8.51, 5.65, 8.7], [1.58, 2.93, 7.66], [9.56, 2.41, 5.42], [0.49, 0.09, 5.1], [3.46, 1.16, 5.88], [4.52, 5.75, 1.18], [3.56, 2.94, 3.23], [5.32, 2.28, 1.25], [0.06, 5.21, 5.79], [2.32, 6.62, 0.72], [9.64, 3.67, 7.95], [1.76, 3.24, 5.21], [5.15, 0.23, 4.51], [8.0, 5.31, 2.89], [6.72, 9.06, 5.98], [1.09, 4.83, 3.36], [5.73, 1.47, 6.43], [8.75, 8.17, 0.69], [0.42, 7.74, 0.09], [1.93, 3.22, 1.54], [9.06, 9.17, 6.58], [7.72, 5.54, 0.65], [2.6, 8.99, 6.78], [5.87, 3.38, 3.34], [4.01, 6.41, 6.17], [6.58, 7.5, 1.93], [7.34, 8.89, 8.26], [3.26, 5.07, 9.82], [6.15, 9.97, 2.49], [8.23, 0.05, 4.36], [6.32, 7.5, 9.78], [5.29, 8.18, 4.24], [3.42, 0.55, 1.78], [5.07, 8.21, 7.81], [3.95, 8.36, 1.94], [10.54, 7.92, 5.23], [7.73, 0.42, 7.12], [7.37, 3.37, 1.54], [10.29, 6.53, 2.8], [5.57, 9.92, 10.46], [8.07, 0.14, 0.67], [5.86, 5.21, 8.41], [6.32, 1.53, 8.71], [10.16, 10.13, 2.99], [10.35, 1.11, 7.6], [8.01, 4.69, 6.61], [3.49, 2.25, 10.17]], "Ti": [[2.76, 3.53, 9.12], [9.49, 0.74, 6.14], [4.95, 0.93, 9.77], [4.87, 7.02, 2.57], [0.19, 3.53, 6.25], [4.12, 9.94, 2.89], [1.68, 9.03, 5.31], [8.34, 7.01, 2.18], [5.1, 4.91, 6.87], [6.91, 9.33, 0.94]]}}, "density": {"method": "The volume that VASP's r²SCAN+rVV10 gave after the learned potential's quench.", "known_error": "It was 4% from the measured density (root mean square) in 45 oxide glasses and dense films.", "g_per_cm3": 2.71}, "thermal_conductivity": {"method": "Calculated by the harmonic theory of Allen and Feldman, in r²SCAN+rVV10 without spin, by our plane-wave PAW DFT code. That relaxed the cell's atoms again at its volume, to 0.003 eV/Å, and found its force constants by perturbation theory, at 500 eV and Γ. They were interpolated to 4×4×4 wavevectors, with the long-ranged forces of the Born charges. A mode's diffusivity sums its couplings to the others by the heat flux, and we gave that sum's delta function a Gaussian's standard deviation of 1.6 meV, which is four spacings of the lower half of the modes. The modes have Bose–Einstein statistics, and the structure is frozen at every temperature. Anharmonicity, the long free paths of sound waves, any electrons' heat and a film's interfaces are left out.", "known_error": "It usually reads low, and it failed its check on films. For about 55 bulk oxide glasses at room temperature, it gave a median 0.8 of the measured value, and 0.65 to 1.1 for eight in ten. About a quarter of those were measured as diffusivities, which we multiplied by our own heat capacities. For 19 oxide and nitride films the median was 0.8 too, but that range was 0.5 to 1.6, and it predicted the changes between one laboratory's films no better than assuming none. In–Zn and In–Ga–Zn oxides read 0.45 to 0.75, and no oxide of Hf or Zr could be checked. Other temperatures are nearly unchecked, and the cold values can be much lower still, as Si₃N₄'s was at 100 K.", "at_300_k_w_per_m_k": 0.847, "along_x_y_and_z_at_300_k_w_per_m_k": [0.855, 0.786, 0.899], "by_temperature_w_per_m_k": {"100 K": 0.416, "150 K": 0.578, "200 K": 0.695, "250 K": 0.782, "300 K": 0.847, "400 K": 0.936, "500 K": 0.993, "600 K": 1.03}}, "dielectric_response": {"method": "Perturbation theory in r²SCAN+rVV10 by our DFT code, on a shifted 2×2×2 mesh, with the ions' part from the harmonic modes at Γ. One soft mode can dominate that part in a cell.", "known_error": "These weren't themselves checked against measurements. In 356 oxide cells both constants were a median 2% above those of a method in VASP, whose static constant erred by about 25% against measured oxides. That one was 1.6 to 1.8 times too high for five of nine films with much La or Zr, and only 0.4 to 0.6 of the four highest measured constants, those of Nb₂O₅, SrTa₂O₆, LaLuO₃ and a bismuth borate.", "electronic_dielectric_constant": 3.08, "static_dielectric_constant": 7.78, "mean_born_charges_e": {"Al": 3.02, "B": 2.38, "O": -1.87, "Ti": 4.33}}, "run_times": ["r²SCAN+rVV10 relaxation, perturbation theory with a field and Allen–Feldman sums in our DFT code (100 atoms): 416 s on 16 vCPUs (AMD EPYC)."]}